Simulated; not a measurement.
{"formula": "BaLaAuTe2S", "space_group": "Cmcm", "property": "Seebeck coefficient against doping and temperature", "of": {"carriers": "holes"}, "method": {"name": "Boltzmann equation at a constant relaxation time, on r²SCAN's bands with spin–orbit coupling and without rVV10", "program": "The DFT code and BoltzTraP2 26.3.1", "known_error": "In our only tests with gaps over 1 eV in r²SCAN, on three oxides and TiCoSb, whose gaps reach 2.2 eV, it fell short of all 14 measured coefficients, typically by a third. Our checks add no k-points between the lines that a note describes, so a value can occasionally be off by several times what they show, above all where many bands cross near an edge, as in a supercell."}, "notes": ["Each mass is that of one parabolic band with as many holes and the same conductivity or Seebeck coefficient. Those are of the holes alone, and count the undoped crystal's own among them.", "The values without an axis are for grains of all orientations side by side.", "While one sign of carrier conducts, the coefficient depends on how the relaxation time changes with energy, and not on its length. The second set of values has scattering in proportion to the density of states, which in doped crystals missed measurements by more, nearly always falling short, and sometimes had the wrong sign.", "Doping only moves the Fermi level in the static crystal's bands, which is crude at 10²¹ per cm³. Phonon drag and polarons are left out, and whether the crystal can be so doped or so heated isn't calculated.", "The remaining notes are on the crystal's structure and ground state.", "Without spin–orbit coupling, a narrow gap in r²SCAN+rVV10 of a compound of Sb, Te, Hg or Tl can be too wide as well as too narrow."], "caution": "Some of these results are doubtful; see the notes after them.", "structure": {"cell": {"a": 4.458, "b": 14.866, "c": 10.985}, "sites": [["Ba", "4c", 0, 0.2761, 0.25], ["La", "4a", 0, 0, 0], ["Au", "4c", 0, 0.5256, 0.25], ["Te", "8f", 0, 0.3507, 0.5624], ["S", "4c", 0, 0.931, 0.25]], "relaxed_in": "r²SCAN+rVV10", "starting_structure": "a calculated one from the Open Quantum Materials Database"}, "values": {"net_doping_per_cm3": [1e+18, 1e+19, 1e+20, 1e+21], "seebeck_coefficient_microvolt_per_K": {"300 K": [416, 230, 102, 50], "600 K": [554, 360, 193, 91], "900 K": [606, 446, 263, 124]}, "seebeck_coefficient_with_scattering_by_density_of_states_microvolt_per_K": {"300 K": [339, 153, 31, -11], "600 K": [450, 256, 92, 6], "900 K": [492, 329, 148, 27]}, "seebeck_coefficient_by_axis_microvolt_per_K": {"a": {"300 K": [409, 222, 95, 38], "600 K": [543, 349, 183, 74], "900 K": [590, 431, 248, 106]}, "b": {"300 K": [436, 249, 116, 47], "600 K": [573, 378, 204, 87], "900 K": [630, 456, 268, 118]}, "c": {"300 K": [404, 218, 84, 121], "600 K": [548, 354, 200, 169], "900 K": [603, 489, 316, 194]}}, "conductivity_over_relaxation_time_1e18_per_ohm_m_s": {"300 K": [0.053, 0.51, 3.8, 26], "600 K": [0.039, 0.39, 3.4, 25], "900 K": [0.033, 0.31, 2.9, 22]}, "conductivity_over_relaxation_time_by_axis_1e18_per_ohm_m_s": {"a": {"300 K": [0.096, 0.89, 6.2, 39], "600 K": [0.065, 0.64, 5.4, 35], "900 K": [0.051, 0.49, 4.5, 30]}, "b": {"300 K": [0.047, 0.46, 4.1, 32], "600 K": [0.041, 0.41, 3.9, 30], "900 K": [0.036, 0.35, 3.4, 26]}, "c": {"300 K": [0.018, 0.16, 1.1, 7.6], "600 K": [0.012, 0.11, 0.95, 9.4], "900 K": [0.011, 0.1, 0.95, 10]}}, "undoped_seebeck_coefficient_microvolt_per_K": {"600 K": -122, "900 K": -117}, "undoped_seebeck_coefficient_with_scattering_by_density_of_states_microvolt_per_K": {"600 K": -98, "900 K": -129}, "undoped_seebeck_coefficient_by_axis_microvolt_per_K": {"a": {"600 K": -84, "900 K": -135}, "b": {"600 K": 83, "900 K": 93}, "c": {"600 K": -564, "900 K": -395}}, "undoped_conductivity_over_relaxation_time_1e18_per_ohm_m_s": {"600 K": 0.00017, "900 K": 0.0097}, "undoped_conductivity_over_relaxation_time_by_axis_1e18_per_ohm_m_s": {"a": {"600 K": 0.00028, "900 K": 0.015}, "b": {"600 K": 0.00015, "900 K": 0.0084}, "c": {"600 K": 9.4e-05, "900 K": 0.0054}}, "undoped_carriers_of_each_sign_per_cm3": {"600 K": 2000000000000000.0, "900 K": 1.3e+17}, "fermi_level_below_the_valence_band_top_eV": {"300 K": [-0.06, 0.01, 0.11, 0.32], "600 K": [-0.19, -0.07, 0.07, 0.3], "900 K": [-0.36, -0.18, 0.01, 0.26]}, "conductivity_mass_in_electron_masses": {"300 K": [0.53, 0.56, 0.74, 1.1], "600 K": [0.72, 0.73, 0.83, 1.1], "900 K": [0.9, 0.9, 0.96, 1.3]}, "seebeck_mass_in_electron_masses": {"300 K": [0.55, 0.57, 0.79, 1.7], "600 K": [0.8, 0.82, 0.97, 1.6], "900 K": [1.1, 1.1, 1.2, 1.6]}, "highest_power_factor_over_relaxation_time_1e10_W_per_m_K2_s": {"300 K": 6.4, "600 K": 21, "900 K": 34}, "doping_at_that_power_factor_per_cm3": {"300 K": 1e+21, "600 K": 1e+21, "900 K": 1e+21}, "seebeck_coefficient_at_that_power_factor_microvolt_per_K": {"300 K": 50, "600 K": 91, "900 K": 126}, "with_a_coefficient_of_at_least_100_microvolt_per_K": {"highest_power_factor_over_relaxation_time_1e10_W_per_m_K2_s": {"300 K": 4.0, "600 K": 20}, "doping_at_that_power_factor_per_cm3": {"300 K": 1e+20, "600 K": 8e+20}, "seebeck_coefficient_at_that_power_factor_microvolt_per_K": {"300 K": 101, "600 K": 100}}, "gap_of_these_bands_eV": 1.03}, "ground_state": {"method": "r²SCAN+rVV10", "program": "dft", "energy_above_hull_meV_per_atom": 52, "magnetic_order": "none"}, "notes_on_the_results": {"notes": ["The undoped crystal's own electrons and holes change the coefficient by 10 μV/K or more up to 10¹⁸ per cm³ at 900 K, and the second set's often at heavier doping and lower temperature too. Those values hang on the gap, and on giving electrons and holes the same relaxation time. r²SCAN usually makes a gap too narrow.", "The bands have a gap of 1.03 eV, against a gap of 1.12 eV without spin–orbit coupling. r²SCAN puts empty f bands too low and filled ones too high, so these results would be unreliable if the narrow f bands of La lay near a band edge, which this calculation doesn't tell.", "Within 0.3 eV of their top, the valence bands have maxima at Γ (one valley), at Γ (one valley, 0.15 eV lower) and at Γ (one valley, 0.30 eV lower).", "The sums count the calculated bands' states within 1.2 eV of the band edges, with BoltzTraP2's limit on the Fermi function's argument (fd._FD_XMAX) set to 60. For the second set, our script finds the mean squared velocity at each energy in bins of 0.005 meV, on up to eight randomly shifted k-meshes.", "BoltzTraP2 interpolated the bands from 355 k-points that symmetry leaves distinct, and misses further points near the edges by about 1 meV. The crystal's lattice planes lie up to 11.0 Å apart, so each k-point near a band edge was put on a line of 12 across the zone, at right angles to those planes. As a check, the sums were repeated with lines of half as many, and with a Fourier series that is smoother from one line to the next, each time with other random shifts. That changes the given tables of Seebeck coefficients and conductivities by 3% or less, with a coefficient's size taken as at least 86 μV/K and at most 500.", "The undoped values hang on the gap, and the coefficient above all on the assumption that electrons and holes have the same relaxation time. At 600 K they hold only for a perfect crystal, since a real one's defects can outnumber so few carriers. At 300 K so few carriers cross the gap that they aren't given.", "The highest power factor is sought among the dopings of 10¹⁷ to 10²¹ per cm³ that give the coefficient the carriers' own sign, and leave the Fermi level within 0.5 eV of the gap. At 300 and 600 K it is still rising at one of those limits. At 300 and 600 K its coefficient is under 100 μV/K in size, so the carriers' own conduction of heat would leave a poor thermoelectric."]}, "run_times": {"this_property": ["r²SCAN single point, 2 runs (12 atoms): 11 s (45 k-points) and 23 s (120 k-points) on 4 vCPUs (AMD EPYC).", "r²SCAN single point with band energies (12 atoms, 45 k-points, bands at 62 k-points): 11 s on 16 vCPUs (AMD EPYC).", "r²SCAN single point with band energies (12 atoms, 45 k-points, bands at 18 k-points): 22 s on 4 vCPUs (AMD EPYC).", "r²SCAN+SOC single point with band energies, 3 runs (12 atoms, 45 k-points): from 24 s (bands at 28 k-points) to 63 s (bands at 91 k-points) on 16 vCPUs (Intel Xeon), summing to 2.4 min.", "r²SCAN+SOC single point with band energies (12 atoms, 45 k-points, bands at 214 k-points): 4.1 min on 16 vCPUs (Intel Xeon).", "BoltzTraP2, band interpolation and Boltzmann transport, 3 runs (12 atoms, 11 bands): from 10 s to 12 s (both of those: 355 irreducible k-points) on 4 vCPUs (AMD EPYC), summing to 33 s.", "BoltzTraP2, band interpolation and search for valleys (12 atoms, 11 bands, 147 irreducible k-points): 3 s on 4 vCPUs (Intel Xeon).", "Together these used 1.9 vCPU-hours."]}}